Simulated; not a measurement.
{"formula": "MnIr2Zn", "space_group": "Fm-3m", "property": "orbital make-up of the electronic states", "method": {"name": "r²SCAN, with Löwdin's projections of the states", "program": "our DFT code", "known_error": "In our tests on 61 crystals, our DFT code and VASP agreed within 0.05 eV on a centre and 1 point on a share nine times in ten, but another choice of orbitals often changes a share by 10 to 60% of itself, and typically moves a centre by 0.1 eV, or by 0.3 for an early metal's d and 0.7 for a metal's p."}, "notes": ["Our DFT code projects the states on free atoms' orbitals, made orthogonal by Löwdin's method, and our own script averages over energy, so counts and shares are approximate.", "A shell's centre is the mean energy of the middle 80% of its filled states, over all its element's atoms, and its marks are the means around their 10% and 90% points. Its count includes its share of the bonds, so a formally empty shell has one too.", "In our tests against measurement (in arXiv:1505.05245 and arXiv:2007.11150), r²SCAN put the d states of Zn and Cd 1.6 to 3.2 eV too high.", "Energies are from the Fermi level, and states are counted down to −12 eV, or −17 for Zn 3d. A shell may have gaps between its marks, so its centre is a mean and needn't be a level. Weight in a distant band can pull a mark far out, and the centre too.", "Densities of states are of both spins, and are converged to about 5%, except beside narrow peaks and in dips. Those at the Fermi level are averaged over about 0.1 eV, so beside a steep edge they take in its tail.", "The rest of the states lies in shells that aren't named, such as most elements' outer s, or in no orbital, as between the atoms. Most metals' empty p shells aren't projected on, so their neighbours' counts and shares take in part of that weight.", "These states are calculated without spin–orbit coupling, which would split Ir 5d.", "The remaining notes are on the crystal's structure and ground state.", "r²SCAN can give a metal moments that are too large, or that the real one lacks, and can choose the wrong order."], "values": {"filled_shells": {"Mn 3d": {"electrons_per_atom": 5.5, "centre_eV": -2.92, "lower_mark_eV": -5.1, "upper_mark_eV": -1.0}, "Ir 5d": {"electrons_per_atom": 8.2, "centre_eV": -2.99, "lower_mark_eV": -5.8, "upper_mark_eV": -0.9}, "Zn 3d": {"electrons_per_atom": 9.9, "centre_eV": -7.13, "lower_mark_eV": -7.4, "upper_mark_eV": -5.7}}, "states_at_the_fermi_level_per_eV_per_atom": 0.53, "mean_states_per_eV_per_atom_in_ranges_from_the_fermi_level": {"−1.5 to 0 eV": 0.82, "−0.3 to 0 eV": 0.58, "0 to 0.3 eV": 0.49, "0 to 1.5 eV": 0.4}, "shares_at_the_fermi_level_percent": {"Ir 5d": 62, "Mn 3d": 26, "Zn 3d": 1, "the rest": 10}, "states_at_the_fermi_level_per_eV_per_atom_of_its_element": {"Mn 3d": 0.55, "Ir 5d": 0.66, "Zn 3d": 0.022}}, "structure": {"cell": {"a": 6.011}, "sites": [["Mn", "4a", 0, 0, 0], ["Ir", "8c", 0.25, 0.25, 0.25], ["Zn", "4b", 0.5, 0.5, 0.5]], "relaxed_in": "r²SCAN", "starting_structure": "a calculated one from the Materials Project"}, "ground_state": {"method": "r²SCAN", "program": "our DFT code", "energy_above_hull_meV_per_atom": 15, "magnetic_order": "antiferromagnetic"}, "notes_on_the_results": {"notes": ["Within 1.5 eV of the Fermi level the density of states, per eV and atom and averaged over about 0.1 eV, is highest (1.39) at −1.45 eV. It stays above half of that from −2.68 to −0.73 eV, which reaches beyond those 1.5 eV. Within 1.5 eV of the Fermi level it is lowest (0.24) at +0.90 eV."]}, "run_times": {"this_property": ["Our DFT code, r²SCAN single point with density of states (8 atoms, 10×10×10 k-mesh, 18×18×18 k-mesh for the density of states, spin-polarised): 40 s on 16 vCPUs (AMD EPYC)."]}}